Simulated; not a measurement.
{"formula": "CoMoSeO6", "space_group": "P2_12_12", "property": "electronic permittivity and Born charges", "method": {"name": "HSE06 perturbation theory, with the ions held, on the structure from r²SCAN+U+rVV10 (U = 2.3 eV on Co and 2.7 eV on Mo), in its magnetic order", "program": "dft", "known_error": "In our tests of HSE06 on 15 magnetic insulators, beside four in which it gave no value or didn't finish, the electronic permittivity was typically 6% from the measured one, and no crystal's mean error was much over 10%, except in two compounds of Eu, whose values were 20 and 51% too high, but no tested crystal was made of layers or chains."}, "notes": ["The indices and the reflectance, at normal incidence, hold well below the gap and above the vibrations, and the polarisability is by Clausius and Mossotti's relation. A single permittivity is a mean over directions, and the single index and the reflectance follow from the mean electronic permittivity. The principal indices are listed lowest first, and the birefringence is their spread.", "Tensors have x along a and y in the plane of a and b, and a Born tensor is that of the atom at its site's listed position, with a row for each direction of the field. An element's sites are numbered in the structure's order.", "The remaining notes are on the crystal's structure and ground state.", "In our tests on oxides, the gap in r²SCAN with a U missed measured ones by 0.5 eV on average, and was about as often too wide as too narrow.", "r²SCAN+U+rVV10 can choose the wrong magnetic order, or give one to a crystal that really has none."], "caution": "Some of these results are doubtful; see the notes after them.", "structure": {"cell": {"a": 4.942, "b": 5.094, "c": 8.712}, "sites": [["Co", "2a", 0, 0, 0.0267], ["Mo", "2b", 0, 0.5, 0.6807], ["Se", "2b", 0, 0.5, 0.2333], ["O", "4c", 0.1692, 0.2853, 0.5661], ["O", "4c", 0.2075, 0.6721, 0.1095], ["O", "4c", 0.2469, 0.1921, 0.2047]], "relaxed_in": "r²SCAN+U+rVV10 (U = 2.3 eV on Co and 2.7 eV on Mo)", "starting_structure": "a calculated one from the Open Quantum Materials Database"}, "values": {"electronic_permittivity": 4.4, "refractive_index": 2.1, "principal_refractive_indices": [1.933, 2.152, 2.201], "birefringence": 0.267, "reflectance_below_the_gap": 0.126, "electronic_polarisability_Å3_per_formula_unit": 13.9, "electronic_permittivity_tensor": [[4.63, 0, 0], [0, 4.84, 0], [0, 0, 3.74]], "born_charges_e": [{"site": "Co", "mean": 2.41, "tensor": [[2.26, 0.48, 0], [-0.27, 2.32, 0], [0, 0, 2.64]]}, {"site": "Mo", "mean": 5.18, "tensor": [[5.62, 0.5, 0], [1.02, 5.59, 0], [0, 0, 4.32]]}, {"site": "Se", "mean": 4.53, "tensor": [[5.11, -1.81, 0], [-1.3, 6.06, 0], [0, 0, 2.41]]}, {"site": "O1", "mean": -1.48, "tensor": [[-1.32, 0.86, 0.47], [0.82, -1.68, -0.68], [0.5, -0.65, -1.44]]}, {"site": "O2", "mean": -1.83, "tensor": [[-1.9, -0.1, 0.68], [-0.21, -2.0, 0.49], [0.44, 0.2, -1.6]]}, {"site": "O3", "mean": -2.74, "tensor": [[-3.27, 2.16, -0.82], [2.29, -3.31, 0.53], [-1.06, 0.74, -1.64]]}]}, "ground_state": {"method": "r²SCAN+U+rVV10", "program": "dft", "energy_above_hull_meV_per_atom": 45, "magnetic_order": "antiferromagnetic"}, "notes_on_the_results": {"notes": ["Light that passes straight through the layers has indices of 2.152 and 2.201, which differ by 0.049.", "The structure's stability wasn't tested in HSE06. In r²SCAN+U+rVV10 a vibration at Γ is imaginary, at 35i cm⁻¹."]}, "run_times": {"this_property": ["HSE06 single point (18 atoms, 18 k-points, spin-polarised): 2.4 min on 16 vCPUs (Intel Xeon).", "HSE06 DFPT permittivity and Born charges with their ground state (18 atoms, 18 k-points, further k-points of its own for the field's response, spin-polarised): 4.2 min on 16 vCPUs (AMD EPYC).", "Together these used 1.7 vCPU-hours."]}}